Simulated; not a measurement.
{"formula": "IrPdB", "space_group": "Fdd2", "property": "dilute substitutional solute", "of": {"solute": "Cu"}, "method": {"name": "r²SCAN supercell, relaxed in a fixed cell and corrected for its strain", "program": "dft", "known_error": "In pure non-magnetic metals, plain r²SCAN missed 22 measured heats of solution by 0.13 eV on average and up to 0.5, 32 changes of volume by 0.6 Å³ and up to 3.8, with transition metals' the worst, and 18 bindings with a vacancy by 0.07 eV and up to 0.2, and all three heats at saturation were 0.3 to 0.7 eV too high; no compound was checked."}, "notes": ["One atom of Cu took the place of one of Pd or Ir or B in a supercell of 60 atoms that repeats every 9.5 Å, and the atoms were relaxed in the fixed cell. Each of three unlike sites was calculated.", "The values leave out spin–orbit coupling."], "values": {"replaces": "Pd", "heat_of_solution_from_its_element_eV": -0.28, "chemical_potential_of_the_replaced_atom_for_that_heat_from_its_element_eV": -0.4, "heat_of_solution_at_saturation_eV": -0.16, "change_of_volume_Å3_per_solute_atom": -2.0}, "structure": {"cell": {"a": 8.793, "b": 10.174, "c": 6.645}, "sites": [["Ir", "16b", 0.0121, 0.1328, 0], ["Pd", "16b", 0.0878, 0.1148, 0.5909], ["B", "16b", 0.0604, 0.236, 0.2679]], "relaxed_in": "r²SCAN", "starting_structure": "a measured one from the Crystallography Open Database"}, "ground_state": {"method": "r²SCAN", "program": "dft", "energy_above_hull_meV_per_atom": 0, "magnetic_order": "none"}, "notes_on_the_results": {"notes": ["Its heat of solution on Pd is −0.28 eV, counted from fcc Cu (space group Fm-3m), so dissolving it gives off heat. That is for the growth of the host that favours the solute most, with a chemical potential, counted from the element at 0 K, of −0.40 eV for Pd, in equilibrium with solid IrB (structure by analogy). The heat would be 0.09 eV on Ir and 2.58 eV on B, in the growth that favours each. So those differences needn't be site preferences. The Cu prefers the site of Pd to that of Ir by 0.40 eV where the host is grown poorest in Pd, the site of Pd to that of Ir by 0.37 eV where it is poorest in Ir, and the site of Pd to that of Ir by 0.56 eV where it is poorest in B. At saturation the heat on Pd is −0.16 eV, with chemical potentials, counted from the elements at 0 K, of −0.14 eV for Cu and −0.42 eV for Pd, in equilibrium with solid IrCuB from the Materials Project. With little or no cost even then, it may dissolve far beyond the dilute limit, or form a compound that isn't listed.", "With the Cu on Pd, relaxing moves the nearest atoms: 3 B by under 0.01 Å on average. The Cu ends 0.03 Å off the site, and as nearest neighbours has 3 B at 2.25 to 2.48 Å, 2 Pd at 2.66 Å and 1 Ir at 2.69 Å. By the cell's stress and the host's bulk modulus, each atom of Cu would shrink the crystal by 2.0 Å³, or 16% of a mean atom's volume. The Cu has next to no moment.", "On Ir the Cu would change the volume by −2.6 Å³, and has 4 B at 2.17 to 2.29 Å. On B it would change the volume by +9.1 Å³, and has 4 Ir at 2.32 to 2.42 Å and 3 Pd at 2.37 to 2.44 Å.", "No site between the atoms was calculated. Each cell was relaxed again after the Cu had been pushed 0.3 Å off its place, so that no symmetry could hold it. That gained no more than 0.02 eV. A lower form may still have been missed. Zero-point motion and the entropy of vibrations are left out."]}, "run_times": {"this_property": ["Choice of a supercell: 3 s on 16 vCPUs (AMD EPYC).", "r²SCAN single point, 9 runs: from 39 s (12 atoms, 960 k-points) to 4.5 min (60 atoms, 192 k-points) on 16 vCPUs, summing to 19 min.", "r²SCAN relaxation in a fixed cell, 9 runs (60 atoms, 24 k-points): from 40 s (4 steps) to 81 s (6 steps) on 16 vCPUs, summing to 10 min.", "Together these used 7.7 vCPU-hours.", "Its runs, timed or not, include those on the perfect crystal, but not any shared ones behind its elements' energies and its competing phases."]}}